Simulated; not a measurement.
{"formula": "Ga2GeBr8", "space_group": "C2/m", "property": "Bader charges", "method": {"name": "r²SCAN+rVV10, with Bader's analysis of the density", "program": "our DFT code", "known_error": "In our tests on over 100 crystals, our DFT code's and VASP's mean charges of an element differed by 0.01 e in the median, and by about 0.3 e at most, in perchlorates, where our DFT code's match a calculation with all the electrons."}, "notes": ["A Bader charge is not an oxidation state: in a salt it's usually smaller, and in an alloy it also counts how the atoms share the space.", "Our own script averages the atoms' charges, and gives any maximum of the density on a bond between two like atoms of a non-metal or metalloid to those atoms.", "The remaining notes are on the crystal's structure and ground state.", "The gap of a halide in r²SCAN+rVV10 is typically 25 to 35% too narrow, by our tests."], "caution": "The crystal's structure or ground state is in some doubt; see the notes after the results.", "values": {"mean_charges_e": {"Ga": 1.4, "Ge": 1.01, "Br": -0.48}, "mean_basin_volumes_Å3": {"Ga": 12.6, "Ge": 17.8, "Br": 37.8}}, "structure": {"cell": {"a": 13.557, "b": 8.05, "c": 6.405, "beta": 93.86}, "sites": [["Ga", "4i", 0.1803, 0, 0.6263], ["Ge", "2a", 0, 0, 0], ["Br", "4i", 0.1776, 0, 0.2581], ["Br", "4i", 0.3423, 0, 0.7517], ["Br", "8j", 0.0905, 0.2304, 0.7455]], "relaxed_in": "r²SCAN+rVV10", "starting_structure": "a calculated one from the Open Quantum Materials Database"}, "ground_state": {"method": "r²SCAN+rVV10", "program": "our DFT code", "energy_above_hull_meV_per_atom": 12, "magnetic_order": "none"}, "notes_on_the_results": {"notes": ["The remaining notes are on the crystal's structure and ground state.", "The crystal's relaxation moved far from the starting structure.", "The crystal lies 12 meV per atom above another structure of this formula, one from Alexandria in space group C2/c."]}, "run_times": {"this_property": ["Our DFT code, r²SCAN+rVV10 single point with Bader charges (11 atoms, 120 k-points): 17 s on 16 vCPUs (Intel Xeon)."]}}